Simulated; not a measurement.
{"pair": "Br–Ba", "atomic_numbers": [35, 56], "series": ["Short-range repulsion between Br and another atom", "Short-range repulsion between Ba and another atom"], "about": "The energy of two neutral atoms as they're pushed together, over that of the separate atoms in the same method. It sets how an ion scatters and slows in plasma etching, sputtering and implantation. Each value is that of the lowest electronic state found with the nuclei at rest. A real collision can be too fast to stay in that state, and can eject electrons, and in a solid the neighbours change the last few eV.", "method": "All-electron calculations in PySCF, spin-unrestricted, with scalar relativity (spin-free X2C), Gaussian nuclei, density fitting and no spin–orbit coupling. The basis is Dyall's uncontracted all-electron triple-zeta one, to which we added even-tempered diffuse functions, and d and f functions in its gaps. It has no counterpoise correction. Of the functionals, r²SCAN is the main one, and only ωB97M-V has a term for dispersion.", "search": "At each distance r²SCAN searched the spins and the numbers of filled σ, π, δ and φ orbitals, in the like double-zeta basis, with real orbitals and the symmetry C2v. It moved one electron at a time, tried the neighbouring distances' configurations and orbitals, and tried opposite spins on the two atoms. The other methods ranked up to twelve of its configurations within 2 eV of its lowest, in that basis. Its own lowest few and each of theirs were then run in the triple-zeta basis, where each method gives its lowest. They all start from r²SCAN's orbitals, so they can miss a state that it puts higher or lacks, as where Hartree–Fock would part the two spins further, or slide into another of the same symmetry. No solution's stability was tested, so one may be a saddle point, and too high. For each free atom, up to eight within 2 eV were run in every method. A d-block atom was also run from every high-spin filling of its s and d orbitals, and of their hybrids. Under about 100 eV, Hartree–Fock then made a like search of its own for the pair, and gives the lower of its two results. MP2 and CCSD(T) weren't run on that search's states.", "correlated_methods": "CCSD(T) is unrestricted MP2 in the triple-zeta basis, plus the difference between CCSD(T) and MP2 in the double-zeta one, without its highest empty orbitals. For the pair it's the lowest over the configurations that are lowest in r²SCAN, ωB97M-V or MP2. A run with an amplitude over 0.6 has broken down, and isn't counted, for the pair or for an atom. CCSD(T) also needs the same Hartree–Fock determinant in both bases. So under 100 eV it isn't given where a jump in the difference between their MP2 correlation energies suggests otherwise, as at about 0.2% of points. MP2 and CCSD(T) correlate the outer 17 of the 91 electrons, and are given only at distances where a gap still lies between those and the rest. In MP2 tests of four heavy pairs that freeze shallow shells, that raised the repulsion by up to 4% at 20 to 110 eV, and by up to 16% at a few eV.", "formulas": "ZBL, Kr–C and Molière aren't calculations of this pair. They're the general screened Coulomb formulas that simulators of sputtering and implantation use, with the last two on Firsov's screening length, as in SDTrimSP's manual (Mutzke et al., report IPP 2019-02).", "numerical_checks": "A sample of 89 pairs was searched again, about twice as widely. Atoms with open d shells are the hardest to search, and there is one such atom in 39 of those pairs, and two in 14. Of the sample's 1845 distances, the second search was over 0.05 eV lower at 5 (at worst by 0.08 eV, for Mg–La at 2.2 Å, or 4% of its energy of 2.11 eV), and the first at 4 (at worst by 0.12 eV, for Br–Zr at 2 Å, or 7.1% of its energy of -1.67 eV). At 24 test geometries of 12 pairs, a much finer grid, exact integrals on the same density, and dropping fewer nearly dependent functions each moved r²SCAN's repulsion by at most 0.004 eV, and at most 0.7%.", "lab_check": "This sort of pair hasn't been checked against measurements, which we have only for pairs of noble gases. Pairs of noble gases missed our check against 26 curves of 14 pairs, which were fitted to the scattering of fast beams between 1954 and 1974, and mostly come from one review (Leonas, Sov. Phys. Usp. 15, 266 (1973)). At the middles of those curves, from 0.4 to 78 eV, r²SCAN's closest approach is off by a mean 5.4% (the mark was 5%, the signed mean is +3.7% and the worst 13%), CCSD(T)'s by 5.4% and the ZBL formula's by 9.7%. In its changes between pairs, of a mean 0.61 Å, r²SCAN is off by 21% (the mark was a third), with the right sign in 219 of the 222 over 0.1 Å.", "doubts": ["Some of these results are doubtful; see the notes after them."], "free_atoms_in_r²SCAN": {"Br": {"spin": 1, "highest_filled_level_eV": -7.75}, "Ba": {"spin": 0, "highest_filled_level_eV": -3.21}}, "energies_eV": [{"distance_Å": 0.3, "r²SCAN": 11273.3, "LDA": 11246.4, "PBE0": 11267.5, "ωB97M-V": 11274.0, "Hartree–Fock": 11289.1, "ZBL": 11757.8, "Kr–C": 11078.9, "Molière": 11818.3}, {"distance_Å": 0.35, "r²SCAN": 7677.7, "LDA": 7655.4, "PBE0": 7674.3, "ωB97M-V": 7679.8, "Hartree–Fock": 7697.5, "ZBL": 7861.7, "Kr–C": 7389.3, "Molière": 8253.1}, {"distance_Å": 0.4, "r²SCAN": 5271.8, "LDA": 5253.8, "PBE0": 5269.3, "ωB97M-V": 5273.8, "Hartree–Fock": 5288.7, "MP2": 5283.6, "CCSD(T)": 5284.9, "ZBL": 5441.5, "Kr–C": 5090.0, "Molière": 5941.9}, {"distance_Å": 0.45, "r²SCAN": 3735.0, "LDA": 3719.6, "PBE0": 3733.8, "ωB97M-V": 3737.4, "Hartree–Fock": 3753.2, "MP2": 3747.3, "CCSD(T)": 3748.6, "ZBL": 3872.0, "Kr–C": 3598.7, "Molière": 4371.7}, {"distance_Å": 0.5, "r²SCAN": 2744.4, "LDA": 2731.5, "PBE0": 2743.7, "ωB97M-V": 2746.8, "Hartree–Fock": 2761.5, "MP2": 2756.6, "CCSD(T)": 2757.3, "ZBL": 2817.7, "Kr–C": 2600.0, "Molière": 3268.1}, {"distance_Å": 0.6, "r²SCAN": 1589.6, "LDA": 1579.8, "PBE0": 1589.5, "ωB97M-V": 1592.7, "Hartree–Fock": 1604.9, "MP2": 1601.8, "ZBL": 1572.4, "Kr–C": 1429.2, "Molière": 1889.0}, {"distance_Å": 0.7, "r²SCAN": 953.1, "LDA": 944.9, "PBE0": 953.1, "ωB97M-V": 955.5, "Hartree–Fock": 967.0, "MP2": 962.7, "CCSD(T)": 962.8, "ZBL": 924.9, "Kr–C": 828.4, "Molière": 1126.5}, {"distance_Å": 0.8, "r²SCAN": 578.3, "LDA": 572.1, "PBE0": 578.7, "ωB97M-V": 580.5, "Hartree–Fock": 590.1, "MP2": 585.2, "CCSD(T)": 585.9, "ZBL": 565.6, "Kr–C": 499.1, "Molière": 686.5}, {"distance_Å": 0.9, "r²SCAN": 367.5, "LDA": 362.7, "PBE0": 368.0, "ωB97M-V": 369.4, "Hartree–Fock": 377.3, "MP2": 373.0, "CCSD(T)": 373.7, "ZBL": 356.7, "Kr–C": 309.4, "Molière": 425.1}, {"distance_Å": 1.0, "r²SCAN": 244.6, "LDA": 240.6, "PBE0": 245.1, "ωB97M-V": 246.4, "Hartree–Fock": 253.0, "MP2": 249.2, "CCSD(T)": 249.9, "ZBL": 230.8, "Kr–C": 195.8, "Molière": 266.6}, {"distance_Å": 1.1, "r²SCAN": 167.6, "LDA": 164.3, "PBE0": 168.1, "ωB97M-V": 169.2, "Hartree–Fock": 174.6, "MP2": 171.6, "CCSD(T)": 172.0, "ZBL": 152.7, "Kr–C": 126.0, "Molière": 168.9}, {"distance_Å": 1.2, "r²SCAN": 116.0, "LDA": 113.2, "PBE0": 116.4, "ωB97M-V": 117.7, "Hartree–Fock": 122.1, "MP2": 119.3, "CCSD(T)": 119.9, "ZBL": 103.0, "Kr–C": 82.01, "Molière": 107.9}, {"distance_Å": 1.3, "r²SCAN": 80.5, "LDA": 78.21, "PBE0": 80.87, "ωB97M-V": 82.15, "Hartree–Fock": 85.99, "MP2": 83.33, "CCSD(T)": 83.89, "ZBL": 70.76, "Kr–C": 53.91, "Molière": 69.38}, {"distance_Å": 1.4, "r²SCAN": 56.19, "LDA": 54.03, "PBE0": 56.51, "ωB97M-V": 57.37, "Hartree–Fock": 61.08, "MP2": 58.47, "CCSD(T)": 58.87, "ZBL": 49.41, "Kr–C": 35.7, "Molière": 44.89}, {"distance_Å": 1.5, "r²SCAN": 38.93, "LDA": 36.96, "PBE0": 39.17, "ωB97M-V": 39.92, "Hartree–Fock": 43.3, "MP2": 40.57, "CCSD(T)": 41.01, "ZBL": 35.02, "Kr–C": 23.79, "Molière": 29.19}, {"distance_Å": 1.6, "r²SCAN": 26.48, "LDA": 24.69, "PBE0": 26.56, "ωB97M-V": 27.27, "Hartree–Fock": 30.25, "MP2": 27.78, "CCSD(T)": 28.18, "ZBL": 25.16, "Kr–C": 15.94, "Molière": 19.07}, {"distance_Å": 1.8, "r²SCAN": 10.95, "LDA": 9.734, "PBE0": 11.11, "ωB97M-V": 11.8, "Hartree–Fock": 13.99, "MP2": 12.01, "CCSD(T)": 12.38, "ZBL": 13.46, "Kr–C": 7.244, "Molière": 8.231}, {"distance_Å": 2.0, "r²SCAN": 2.86, "LDA": 2.01, "PBE0": 3.057, "ωB97M-V": 3.651, "Hartree–Fock": 5.268, "MP2": 3.721, "CCSD(T)": 4.045, "ZBL": 7.49, "Kr–C": 3.336, "Molière": 3.597}, {"distance_Å": 2.2, "r²SCAN": -1.335, "LDA": -1.917, "PBE0": -1.109, "ωB97M-V": -0.626, "Hartree–Fock": 0.554, "MP2": -0.612, "CCSD(T)": -0.345, "ZBL": 4.296, "Kr–C": 1.552, "Molière": 1.588}, {"distance_Å": 2.4, "r²SCAN": -3.411, "LDA": -3.79, "PBE0": -3.158, "ωB97M-V": -2.77, "Hartree–Fock": -1.91, "MP2": -2.784, "CCSD(T)": -2.56, "ZBL": 2.522, "Kr–C": 0.728, "Molière": 0.707}], "closest_approach": {"about": "The turning point of a head-on collision with that energy in the centre-of-mass frame, by interpolating each method's energies.", "values": [{"energy_eV": 1, "distance_Å": {"r²SCAN": 2.073, "LDA": 2.04, "PBE0": 2.082, "ωB97M-V": 2.107, "Hartree–Fock": 2.175, "MP2": 2.109, "CCSD(T)": 2.123, "ZBL": 2.763, "Kr–C": 2.316, "Molière": 2.314}, "formulas'_errors_in_%_of_r²SCAN's_distance": {"ZBL": 33.3, "Kr–C": 11.7, "Molière": 11.6}, "of_the_methods_but_Hartree–Fock": {"spread_in_%_of_r²SCAN's_distance": 4.0, "against_ZBL": "all stop the atoms closer together"}}, {"energy_eV": 3, "distance_Å": {"r²SCAN": 1.995, "LDA": 1.965, "PBE0": 2.002, "ωB97M-V": 2.023, "Hartree–Fock": 2.081, "MP2": 2.026, "CCSD(T)": 2.037, "ZBL": 2.334, "Kr–C": 2.028, "Molière": 2.044}, "formulas'_errors_in_%_of_r²SCAN's_distance": {"ZBL": 17.0, "Kr–C": 1.6, "Molière": 2.5}, "of_the_methods_but_Hartree–Fock": {"spread_in_%_of_r²SCAN's_distance": 3.6, "against_ZBL": "all stop the atoms closer together"}}, {"energy_eV": 10, "distance_Å": {"r²SCAN": 1.818, "LDA": 1.795, "PBE0": 1.821, "ωB97M-V": 1.834, "Hartree–Fock": 1.877, "MP2": 1.838, "CCSD(T)": 1.845, "ZBL": 1.9, "Kr–C": 1.718, "Molière": 1.753}, "formulas'_errors_in_%_of_r²SCAN's_distance": {"ZBL": 4.5, "Kr–C": -5.5, "Molière": -3.5}, "of_the_methods_but_Hartree–Fock": {"spread_in_%_of_r²SCAN's_distance": 2.8, "against_ZBL": "all stop the atoms closer together"}}, {"energy_eV": 30, "distance_Å": {"r²SCAN": 1.568, "LDA": 1.553, "PBE0": 1.569, "ωB97M-V": 1.575, "Hartree–Fock": 1.602, "MP2": 1.58, "CCSD(T)": 1.584, "ZBL": 1.546, "Kr–C": 1.443, "Molière": 1.494}, "formulas'_errors_in_%_of_r²SCAN's_distance": {"ZBL": -1.4, "Kr–C": -8.0, "Molière": -4.8}, "of_the_methods_but_Hartree–Fock": {"spread_in_%_of_r²SCAN's_distance": 2.0, "against_ZBL": "all stop the atoms farther apart"}}, {"energy_eV": 100, "distance_Å": {"r²SCAN": 1.24, "LDA": 1.234, "PBE0": 1.242, "ωB97M-V": 1.245, "Hartree–Fock": 1.257, "MP2": 1.249, "CCSD(T)": 1.251, "ZBL": 1.208, "Kr–C": 1.153, "Molière": 1.217}, "formulas'_errors_in_%_of_r²SCAN's_distance": {"ZBL": -2.6, "Kr–C": -7.0, "Molière": -1.9}, "of_the_methods_but_Hartree–Fock": {"spread_in_%_of_r²SCAN's_distance": 1.4, "against_ZBL": "all stop the atoms farther apart"}}, {"energy_eV": 300, "distance_Å": {"r²SCAN": 0.949, "LDA": 0.945, "PBE0": 0.949, "ωB97M-V": 0.95, "Hartree–Fock": 0.956, "MP2": 0.953, "CCSD(T)": 0.953, "ZBL": 0.939, "Kr–C": 0.907, "Molière": 0.974}, "formulas'_errors_in_%_of_r²SCAN's_distance": {"ZBL": -1.0, "Kr–C": -4.4, "Molière": 2.7}, "of_the_methods_but_Hartree–Fock": {"spread_in_%_of_r²SCAN's_distance": 0.9, "against_ZBL": "all stop the atoms farther apart"}}, {"energy_eV": 1000, "distance_Å": {"r²SCAN": 0.69, "LDA": 0.689, "PBE0": 0.69, "ωB97M-V": 0.691, "Hartree–Fock": 0.693, "MP2": 0.692, "CCSD(T)": 0.692, "ZBL": 0.685, "Kr–C": 0.665, "Molière": 0.724}, "formulas'_errors_in_%_of_r²SCAN's_distance": {"ZBL": -0.8, "Kr–C": -3.8, "Molière": 4.8}, "of_the_methods_but_Hartree–Fock": {"spread_in_%_of_r²SCAN's_distance": 0.5, "against_ZBL": "all stop the atoms farther apart"}}, {"energy_eV": 3000, "distance_Å": {"r²SCAN": 0.4851, "LDA": 0.4843, "PBE0": 0.485, "ωB97M-V": 0.4852, "Hartree–Fock": 0.4861, "MP2": 0.4858, "CCSD(T)": 0.4859, "ZBL": 0.4899, "Kr–C": 0.4776, "Molière": 0.515}, "formulas'_errors_in_%_of_r²SCAN's_distance": {"ZBL": 1.0, "Kr–C": -1.5, "Molière": 6.2}, "of_the_methods_but_Hartree–Fock": {"spread_in_%_of_r²SCAN's_distance": 0.3, "against_ZBL": "all stop the atoms closer together"}}]}, "momentum_transfer_cross_section": {"about": "The classical scattering integral of 1 − cos θ over the impact area, at that energy in the centre-of-mass frame, by our own quadrature. A calculated curve counts only where it's positive, so the pair's attraction is left out. The nuclear stopping is the energy that the moving atom loses to one at rest, integrated over the impact area, and so is that area times half its loss in a head-on collision. It's for the elements' mean masses, and leaves out electronic stopping.", "values": [{"energy_eV": 100, "area_Å²": {"r²SCAN": 5.7, "LDA": 5.62, "PBE0": 5.71, "ωB97M-V": 5.74, "Hartree–Fock": 5.88, "MP2": 5.78, "CCSD(T)": 5.8, "ZBL": 5.31, "Kr–C": 4.79, "Molière": 5.26}, "formulas'_errors_in_%_of_r²SCAN's_area": {"ZBL": -6.8, "Kr–C": -15.9, "Molière": -7.7}, "nuclear_stopping": {"Br on Ba": {"energy_in_the_laboratory_eV": 158, "eV_Å²": {"r²SCAN": 419.0, "ZBL": 391.0}}, "Ba on Br": {"energy_in_the_laboratory_eV": 272, "eV_Å²": {"r²SCAN": 721.0, "ZBL": 671.0}}}}, {"energy_eV": 300, "area_Å²": {"r²SCAN": 3.44, "LDA": 3.41, "PBE0": 3.44, "ωB97M-V": 3.46, "Hartree–Fock": 3.5, "MP2": 3.48, "CCSD(T)": 3.48, "ZBL": 3.28, "Kr–C": 3.05, "Molière": 3.47}, "formulas'_errors_in_%_of_r²SCAN's_area": {"ZBL": -4.7, "Kr–C": -11.5, "Molière": 0.8}, "nuclear_stopping": {"Br on Ba": {"energy_in_the_laboratory_eV": 475, "eV_Å²": {"r²SCAN": 759.0, "ZBL": 724.0}}, "Ba on Br": {"energy_in_the_laboratory_eV": 816, "eV_Å²": {"r²SCAN": 1310.0, "ZBL": 1240.0}}}}, {"energy_eV": 1000, "area_Å²": {"r²SCAN": 1.84, "LDA": 1.83, "PBE0": 1.84, "ωB97M-V": 1.84, "Hartree–Fock": 1.85, "MP2": 1.85, "CCSD(T)": 1.85, "ZBL": 1.81, "Kr–C": 1.7, "Molière": 2.0}, "formulas'_errors_in_%_of_r²SCAN's_area": {"ZBL": -1.7, "Kr–C": -7.5, "Molière": 9.0}, "nuclear_stopping": {"Br on Ba": {"energy_in_the_laboratory_eV": 1582, "eV_Å²": {"r²SCAN": 1350.0, "ZBL": 1330.0}}, "Ba on Br": {"energy_in_the_laboratory_eV": 2719, "eV_Å²": {"r²SCAN": 2320.0, "ZBL": 2280.0}}}}, {"energy_eV": 3000, "area_Å²": {"r²SCAN": 0.962, "LDA": 0.958, "PBE0": 0.961, "ωB97M-V": 0.962, "Hartree–Fock": 0.967, "MP2": 0.966, "CCSD(T)": 0.963, "ZBL": 0.962, "Kr–C": 0.912, "Molière": 1.08}, "formulas'_errors_in_%_of_r²SCAN's_area": {"ZBL": 0.1, "Kr–C": -5.2, "Molière": 12.1}, "nuclear_stopping": {"Br on Ba": {"energy_in_the_laboratory_eV": 4746, "eV_Å²": {"r²SCAN": 2120.0, "ZBL": 2120.0}}, "Ba on Br": {"energy_in_the_laboratory_eV": 8156, "eV_Å²": {"r²SCAN": 3650.0, "ZBL": 3650.0}}}}]}, "electronic_states": {"about": "In r²SCAN. The screening is the energy as a share of the bare nuclei's repulsion. The spin is the excess of electrons with one spin over those with the other, or 2S. Where S² is well over S(S + 1), the determinant mixes several spin states, and its spin needn't be the true ground state's. Other methods' spins are given where their lowest configuration's differs. A dipole is positive if the second atom's end is. The next configuration's energy is over the lowest's, and is given only where one that was run lies within 1 eV. It has to differ in its numbers of σ, π, δ or φ electrons, or of doubly filled orbitals.", "values": [{"distance_Å": 0.3, "screening": 0.12, "electrons": "32 σ, 39 π, 16 δ, 4 φ", "spin": 1, "S²": 0.76, "highest_filled_level_eV": -3.26, "dipole_D": -3.26, "starts_tried": 12}, {"distance_Å": 0.35, "screening": 0.0952, "electrons": "32 σ, 39 π, 16 δ, 4 φ", "spin": 1, "S²": 0.75, "highest_filled_level_eV": -2.52, "dipole_D": -3.27, "next_configuration_eV": 0.96, "starts_tried": 14}, {"distance_Å": 0.4, "screening": 0.0747, "electrons": "34 σ, 37 π, 16 δ, 4 φ", "spin": 1, "S²": 0.76, "highest_filled_level_eV": -2.37, "dipole_D": -2.09, "starts_tried": 16}, {"distance_Å": 0.45, "screening": 0.0596, "electrons": "35 σ, 36 π, 16 δ, 4 φ", "spin": 1, "S²": 0.75, "highest_filled_level_eV": -3.36, "dipole_D": 0.97, "next_configuration_eV": 0.76, "starts_tried": 21}, {"distance_Å": 0.5, "screening": 0.0486, "electrons": "36 σ, 36 π, 16 δ, 3 φ", "spin": 1, "S²": 0.75, "highest_filled_level_eV": -4.3, "dipole_D": 0.1, "next_configuration_eV": 0.68, "starts_tried": 27}, {"distance_Å": 0.6, "screening": 0.0338, "electrons": "36 σ, 39 π, 14 δ, 2 φ", "spin": 5, "S²": 8.76, "highest_filled_level_eV": -3.16, "dipole_D": -0.16, "spin_in_other_methods": {"Hartree–Fock": 7}, "next_configuration_eV": 0.57, "starts_tried": 28}, {"distance_Å": 0.7, "screening": 0.0236, "electrons": "36 σ, 40 π, 15 δ", "spin": 1, "S²": 1.31, "highest_filled_level_eV": -3.1, "dipole_D": -0.09, "spin_in_other_methods": {"Hartree–Fock": 3}, "next_configuration_eV": 0.28, "starts_tried": 19}, {"distance_Å": 0.8, "screening": 0.0164, "electrons": "36 σ, 40 π, 15 δ", "spin": 1, "S²": 0.75, "highest_filled_level_eV": -2.53, "dipole_D": 0.77, "starts_tried": 17}, {"distance_Å": 0.9, "screening": 0.0117, "electrons": "36 σ, 40 π, 15 δ", "spin": 1, "S²": 0.75, "highest_filled_level_eV": -2.29, "dipole_D": 1.47, "next_configuration_eV": 0.81, "starts_tried": 15}, {"distance_Å": 1.0, "screening": 0.00867, "electrons": "36 σ, 40 π, 15 δ", "spin": 1, "S²": 0.75, "highest_filled_level_eV": -1.93, "dipole_D": 1.7, "spin_in_other_methods": {"Hartree–Fock": 3}, "next_configuration_eV": 0.42, "starts_tried": 16}, {"distance_Å": 1.1, "screening": 0.00653, "electrons": "36 σ, 40 π, 15 δ", "spin": 1, "S²": 1.25, "highest_filled_level_eV": -2.24, "dipole_D": 1.34, "spin_in_other_methods": {"Hartree–Fock": 3}, "next_configuration_eV": 0.03, "starts_tried": 19}, {"distance_Å": 1.2, "screening": 0.00493, "electrons": "37 σ, 40 π, 14 δ", "spin": 3, "S²": 3.76, "highest_filled_level_eV": -2.76, "dipole_D": 0.94, "next_configuration_eV": 0.69, "starts_tried": 19}, {"distance_Å": 1.3, "screening": 0.00371, "electrons": "37 σ, 40 π, 14 δ", "spin": 3, "S²": 3.76, "highest_filled_level_eV": -2.72, "dipole_D": 1.18, "starts_tried": 18}, {"distance_Å": 1.4, "screening": 0.00279, "electrons": "37 σ, 40 π, 14 δ", "spin": 3, "S²": 3.76, "highest_filled_level_eV": -2.1, "dipole_D": 1.09, "spin_in_other_methods": {"LDA": 1, "PBE0": 1, "ωB97M-V": 1, "MP2": 1, "CCSD(T)": 1}, "next_configuration_eV": 0.13, "starts_tried": 18}, {"distance_Å": 1.5, "screening": 0.00207, "electrons": "38 σ, 40 π, 13 δ", "spin": 1, "S²": 1.09, "highest_filled_level_eV": -2.25, "dipole_D": -0.01, "next_configuration_eV": 0.2, "starts_tried": 18}, {"distance_Å": 1.6, "screening": 0.0015, "electrons": "39 σ, 40 π, 12 δ", "spin": 1, "S²": 0.75, "highest_filled_level_eV": -2.65, "dipole_D": -1.39, "next_configuration_eV": 0.39, "starts_tried": 15}, {"distance_Å": 1.8, "screening": 0.000698, "electrons": "39 σ, 40 π, 12 δ", "spin": 1, "S²": 0.75, "highest_filled_level_eV": -2.69, "dipole_D": 0.26, "starts_tried": 10}, {"distance_Å": 2.0, "screening": 0.000203, "electrons": "39 σ, 40 π, 12 δ", "spin": 1, "S²": 0.75, "highest_filled_level_eV": -2.71, "dipole_D": 1.5, "starts_tried": 8}, {"distance_Å": 2.2, "screening": -0.000104, "electrons": "39 σ, 40 π, 12 δ", "spin": 1, "S²": 0.75, "highest_filled_level_eV": -2.8, "dipole_D": 2.33, "starts_tried": 8}, {"distance_Å": 2.4, "screening": -0.00029, "electrons": "39 σ, 40 π, 12 δ", "spin": 1, "S²": 0.75, "highest_filled_level_eV": -2.93, "dipole_D": 3.1, "starts_tried": 8}]}, "convergence_with_the_basis": [{"distance_Å": 0.5, "r²SCAN_eV": {"double_zeta": 2781.8, "triple_zeta": 2744.4, "quadruple_zeta": 2732.8}, "triple_over_quadruple_in_%": 0.4}, {"distance_Å": 1.0, "r²SCAN_eV": {"double_zeta": 248.0, "triple_zeta": 244.6, "quadruple_zeta": 243.4}, "triple_over_quadruple_in_%": 0.5}, {"distance_Å": 1.6, "r²SCAN_eV": {"double_zeta": 26.72, "triple_zeta": 26.48, "quadruple_zeta": 26.38}, "triple_over_quadruple_in_%": 0.4}, {"distance_Å": 2.0, "r²SCAN_eV": {"double_zeta": 2.948, "triple_zeta": 2.86, "quadruple_zeta": 2.83}, "triple_over_quadruple_in_%": 1.1}], "against_VASP": {"about": "How close VASP's PAW files can come. These are other runs than those above: r²SCAN without spin and with Fermi smearing of 0.3 eV, for the pair and its atoms, so that both codes treat spin and occupations alike. The values are free energies. VASP had its PBE-made files, a cubic box of 11 Å and the stated cutoff. Its error is against PySCF with all electrons, and includes those of its frozen cores, its overlapping spheres, its cutoff and its box, and that of PySCF's basis. The box's reached 3.5% in tests with Cs, at 3 eV. VASP's error is given as a percentage only where the all-electron repulsion is over 3 eV. A null is a run that didn't converge or finish, as VASP's may not where its spheres overlap far.", "values": [{"distance_Å": 1.0, "all_electrons_eV": 244.8, "VASP_eV": {"Br and Ba_sv at 400 eV": 231.0, "Br_GW and Ba_sv_GW at 900 eV": 239.5}, "error_in_%": {"Br and Ba_sv at 400 eV": -5.6, "Br_GW and Ba_sv_GW at 900 eV": -2.2}}, {"distance_Å": 1.1, "all_electrons_eV": 167.8, "VASP_eV": {"Br and Ba_sv at 400 eV": 168.1, "Br_GW and Ba_sv_GW at 900 eV": 173.4}, "error_in_%": {"Br and Ba_sv at 400 eV": 0.1, "Br_GW and Ba_sv_GW at 900 eV": 3.4}}, {"distance_Å": 1.2, "all_electrons_eV": 116.6, "VASP_eV": {"Br and Ba_sv at 400 eV": 121.5, "Br_GW and Ba_sv_GW at 900 eV": 122.5}, "error_in_%": {"Br and Ba_sv at 400 eV": 4.2, "Br_GW and Ba_sv_GW at 900 eV": 5.1}}, {"distance_Å": 1.3, "all_electrons_eV": 81.34, "VASP_eV": {"Br and Ba_sv at 400 eV": 87.18, "Br_GW and Ba_sv_GW at 900 eV": 85.08}, "error_in_%": {"Br and Ba_sv at 400 eV": 7.2, "Br_GW and Ba_sv_GW at 900 eV": 4.6}}, {"distance_Å": 1.4, "all_electrons_eV": 56.52, "VASP_eV": {"Br and Ba_sv at 400 eV": 62.07, "Br_GW and Ba_sv_GW at 900 eV": 58.51}, "error_in_%": {"Br and Ba_sv at 400 eV": 9.8, "Br_GW and Ba_sv_GW at 900 eV": 3.5}}, {"distance_Å": 1.5, "all_electrons_eV": 39.07, "VASP_eV": {"Br and Ba_sv at 400 eV": 43.84, "Br_GW and Ba_sv_GW at 900 eV": 40.04}, "error_in_%": {"Br and Ba_sv at 400 eV": 12.2, "Br_GW and Ba_sv_GW at 900 eV": 2.5}}, {"distance_Å": 1.6, "all_electrons_eV": 26.67, "VASP_eV": {"Br and Ba_sv at 400 eV": 30.45, "Br_GW and Ba_sv_GW at 900 eV": 27.12}, "error_in_%": {"Br and Ba_sv at 400 eV": 14.2, "Br_GW and Ba_sv_GW at 900 eV": 1.7}}, {"distance_Å": 1.8, "all_electrons_eV": 11.26, "VASP_eV": {"Br and Ba_sv at 400 eV": 13.28, "Br_GW and Ba_sv_GW at 900 eV": 11.34}, "error_in_%": {"Br and Ba_sv at 400 eV": 17.9, "Br_GW and Ba_sv_GW at 900 eV": 0.7}}, {"distance_Å": 2.0, "all_electrons_eV": 3.196, "VASP_eV": {"Br and Ba_sv at 400 eV": 4.194, "Br_GW and Ba_sv_GW at 900 eV": 3.194}, "error_in_%": {"Br and Ba_sv at 400 eV": 31.2, "Br_GW and Ba_sv_GW at 900 eV": 0.0}}, {"distance_Å": 2.2, "all_electrons_eV": -0.991, "VASP_eV": {"Br and Ba_sv at 400 eV": -0.488, "Br_GW and Ba_sv_GW at 900 eV": -0.996}}, {"distance_Å": 2.4, "all_electrons_eV": -3.06, "VASP_eV": {"Br and Ba_sv at 400 eV": -2.787, "Br_GW and Ba_sv_GW at 900 eV": -3.053}}]}, "notes_on_the_results": {"doubts": ["CCSD(T) gave no result at 0.6 Å, as it or its Hartree–Fock run didn't converge, or its frozen orbitals had no gap above them in the smaller basis.", "At 0.7, 1.4 Å a coupled-cluster amplitude is over 0.25, so one determinant describes the pair poorly, and MP2 and CCSD(T) are less sure there."]}, "run_times": ["a free atom's levels in PySCF, in r²SCAN and then Hartree–Fock, to choose its frozen core, 2 runs (1 atoms): 5 to 6 s each on 16 vCPUs (AMD EPYC).", "all-electron runs of a free atom in PySCF: a search of its configurations in r²SCAN, and then LDA, PBE0, ωB97M-V, Hartree–Fock, MP2 and CCSD(T), 2 runs (1 atoms): 47 to 113 s each on 16 vCPUs (AMD EPYC).", "all-electron runs of the pair at each distance in PySCF: a search of its configurations in r²SCAN, and then LDA, PBE0, ωB97M-V, Hartree–Fock, MP2 and CCSD(T) (2 atoms): 4,963 s on 32 vCPUs (AMD EPYC).", "a search of the pair's configurations, in all-electron Hartree–Fock in PySCF (2 atoms): 1,982 s on 16 vCPUs (AMD EPYC).", "all-electron r²SCAN single points without spin in PySCF, of the pair and its atoms (2 atoms): 153 s on 16 vCPUs (Intel Xeon)."]}